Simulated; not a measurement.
{"formula": "La2CoNi3Si4", "space_group": "P-4m2", "property": "electric field gradients and quadrupole couplings", "method": {"name": "r²SCAN", "program": "our DFT code", "known_error": "In our tests on 74 crystals, none a known magnet or with a U, 83 quadrupole couplings lay typically 10% from the measured ones, but small ones can be far off, and in four salts with nearly degenerate d orbitals Fe's Mössbauer splittings were mostly 1.6 to 3 times too large."}, "notes": ["The gradients are for atoms at rest. Vzz is the tensor's principal value of largest size. A coupling is the size of eQVzz/h, for the isotope's tabulated quadrupole moment Q (Stone, IAEA, INDC(NDS)-0833, 2021). A site's number counts its element's sites in the structure's order.", "The gradients are those of the magnetic state, whose order, uneven filling of the orbitals or slight distortion can give a site a gradient or an asymmetry that the structure's symmetry forbids. Where it makes a site's atoms differ, the largest is given. An NQR line leaves out the hyperfine field of that order, which would split it.", "The remaining notes are on the crystal's structure and ground state.", "r²SCAN can give a metal moments that are too large, or that the real one lacks, and can choose the wrong order."], "caution": "Some of these results are doubtful; see the notes after them.", "values": {"sites": {"La": {"Vzz_1e21_V_per_m2": -2.22, "asymmetry": 0.43, "isotope": "139La", "quadrupole_coupling_size_MHz": 11.1, "highest_NQR_line_MHz": 2.33}, "Co": {"Vzz_1e21_V_per_m2": -3.71, "asymmetry": 0.0, "Vzz_axis": "along c", "isotope": "59Co", "quadrupole_coupling_size_MHz": 37.7, "highest_NQR_line_MHz": 8.08}, "Ni1": {"Vzz_1e21_V_per_m2": -2.86, "asymmetry": 0.0, "isotope": "61Ni", "quadrupole_coupling_size_MHz": 11.2, "highest_NQR_line_MHz": 5.61}, "Ni2": {"Vzz_1e21_V_per_m2": -0.13, "asymmetry": 0.0, "isotope": "61Ni", "quadrupole_coupling_size_MHz": 0.503, "highest_NQR_line_MHz": 0.251}, "Ni3": {"Vzz_1e21_V_per_m2": -0.03}, "Si1": {"Vzz_1e21_V_per_m2": 3.24, "asymmetry": 0.01}, "Si2": {"Vzz_1e21_V_per_m2": 3.34, "asymmetry": 0.06}}}, "structure": {"cell": {"a": 4.086, "c": 9.762}, "sites": [["La", "2g", 0, 0.5, 0.2491], ["Co", "1a", 0, 0, 0], ["Ni", "1b", 0.5, 0.5, 0], ["Ni", "1c", 0.5, 0.5, 0.5], ["Ni", "1d", 0, 0, 0.5], ["Si", "2g", 0, 0.5, 0.6134], ["Si", "2g", 0, 0.5, 0.8849]], "relaxed_in": "r²SCAN", "starting_structure": "a guess, made by putting other elements into another crystal's structure, and relaxing or resizing it with learned potentials"}, "ground_state": {"method": "r²SCAN", "program": "our DFT code", "energy_above_hull_meV_per_atom": 0, "magnetic_order": "ferromagnetic"}, "notes_on_the_results": {"notes": ["By Löwdin's projections, Co's d orbitals hold 7.87 electrons, and dxy + dx²−y² − (dxz + dyz)/2 − dz² is −0.15, with z along the axis of Vzz. These counts move charge from anions to cations, so they compare only between sites with like neighbours, and to about 0.03 electron. A positive imbalance makes Vzz more positive, but uneven p orbitals, which aren't counted, often outweigh it.", "The gradient at Ni1, Ni2 and Ni3 is less sure than the known error says. In our repeats of gradients over 0.3 × 10²¹ V/m² that passed our other checks, our DFT code's and VASP's sizes differed by over a quarter at 17 of 48 sites of Ni and 12 of 44 of Ir, against 4% of all others.", "At La, Ni1, Ni2, Ni3, Si1 and Si2, a coarser mesh of k-points may change the gradient by up to a quarter, or by 0.04 × 10²¹ V/m² where it is small.", "At Ni3 the asymmetry comes out as 0.00, and 61Ni's coupling and highest NQR line as 0.129 and 0.065 MHz. Only Vzz is given as a value, and it shows only that the gradient is near zero, since in a metal so small a one may be mostly the k-mesh's noise."]}, "run_times": {"this_property": ["Our DFT code, r²SCAN single point with electric field gradients, 2 runs (10 atoms, spin-polarised): 92 s (1,152 k-points) and 2.1 min (2,352 k-points) on 16 vCPUs (AMD EPYC).", "Our DFT code, r²SCAN single point (10 atoms, 576 k-points, spin-polarised): 40 s on 16 vCPUs (AMD EPYC).", "Together these used 68 vCPU-minutes."]}}